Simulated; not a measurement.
{"material": "amorphous Si oxynitride with 5% N", "nominal_atomic_percent": {"N": 3.31, "O": 62.81, "Si": 33.88}, "how_its_cells_were_made": "The learned potential PET-MAD-S 1.6 cooled 6 melts of about 100 atoms (starting temperature 4500 K) at 99 K/ps, with its pressure corrected to DFT's, to 45% of their starting temperature, and then to 300 K in a few ps. VASP, in r²SCAN+rVV10 without spin, then relaxed each glass's atoms and volume at 0 K. Springs kept the hot anions from pairing. So fast a quench leaves more disorder than a real glass has, and the composition may really crystallise or unmix.", "cell": "Number 3 of 6. One cell's values scatter about the glass's.", "atoms_in_the_cell": {"N": 4, "O": 62, "Si": 34}, "structure": {"method": "A learned potential's quench, last relaxed in r²SCAN+rVV10 by our DFT code.", "cubic_cell_side_angstrom": 11.446, "positions_angstrom": {"N": [[1.41, 4.64, 5.97], [8.23, 5.57, 6.0], [9.82, 1.83, 9.55], [3.15, 4.83, 1.6]], "O": [[0.63, 1.33, 11.22], [6.04, 1.24, 9.97], [11.12, 9.43, 5.15], [4.85, 3.0, 2.71], [11.12, 8.64, 8.94], [6.43, 1.14, 1.09], [9.6, 0.87, 3.65], [6.73, 8.15, 3.83], [2.88, 5.99, 4.09], [1.42, 8.92, 3.3], [4.83, 1.7, 5.17], [11.27, 6.37, 10.15], [8.82, 10.71, 5.57], [2.09, 8.76, 5.87], [3.11, 0.44, 10.83], [6.37, 1.29, 7.3], [0.56, 2.07, 5.17], [9.69, 4.34, 10.54], [0.32, 4.73, 0.63], [2.83, 4.62, 8.31], [7.79, 8.16, 1.46], [3.94, 8.78, 7.74], [3.31, 6.51, 6.65], [0.53, 6.91, 4.78], [8.48, 3.39, 8.33], [4.61, 11.14, 8.46], [9.57, 6.31, 0.74], [7.42, 1.47, 4.88], [11.03, 3.22, 7.41], [8.6, 9.48, 9.14], [6.29, 3.62, 5.91], [3.55, 9.44, 10.28], [2.0, 2.34, 7.33], [0.8, 4.72, 3.2], [1.09, 6.63, 7.91], [9.81, 1.04, 0.82], [9.9, 6.55, 7.89], [1.81, 6.76, 1.85], [7.78, 7.37, 10.45], [0.26, 1.85, 2.59], [9.84, 8.74, 11.31], [2.26, 10.21, 1.21], [2.31, 2.79, 9.97], [5.72, 5.86, 4.69], [10.68, 10.88, 10.18], [4.35, 2.4, 8.37], [2.73, 2.29, 3.82], [9.04, 8.15, 5.99], [11.23, 10.75, 2.12], [6.89, 10.43, 2.51], [1.71, 11.44, 3.66], [4.58, 8.23, 5.2], [7.59, 3.0, 10.98], [2.75, 2.33, 1.08], [4.65, 0.42, 2.94], [4.59, 7.18, 2.67], [9.06, 9.18, 3.5], [9.42, 1.52, 6.51], [7.41, 7.44, 7.85], [6.0, 9.06, 9.37], [5.04, 3.21, 0.14], [4.87, 10.44, 0.8]], "Si": [[1.36, 5.53, 4.51], [2.17, 1.71, 11.15], [10.57, 5.45, 11.25], [7.62, 9.01, 2.81], [4.27, 1.82, 3.67], [4.53, 9.6, 8.97], [5.33, 1.13, 8.53], [1.41, 5.15, 1.72], [8.64, 6.89, 6.9], [0.93, 8.49, 4.78], [10.06, 9.45, 9.87], [3.98, 3.38, 1.37], [5.38, 7.36, 4.11], [1.31, 10.32, 2.53], [6.25, 2.15, 11.28], [6.25, 2.01, 5.86], [5.73, 11.33, 1.84], [3.41, 10.45, 0.09], [8.74, 7.63, 0.29], [1.3, 1.56, 3.81], [10.51, 0.77, 2.29], [9.72, 2.38, 7.85], [8.88, 0.81, 5.13], [10.58, 0.92, 10.79], [11.2, 7.04, 8.69], [6.8, 5.08, 5.58], [8.8, 3.17, 9.93], [0.86, 3.06, 6.41], [3.47, 8.09, 6.37], [3.26, 6.3, 2.52], [2.13, 5.6, 7.24], [7.42, 8.34, 9.18], [2.88, 3.02, 8.5], [9.51, 9.34, 5.06]]}}, "density": {"method": "The volume that VASP's r²SCAN+rVV10 gave after the learned potential's quench.", "known_error": "It was 4% from the measured density (root mean square) in 45 oxide glasses and dense films.", "g_per_cm3": 2.22}, "thermal_conductivity": {"method": "Calculated by the harmonic theory of Allen and Feldman, in r²SCAN+rVV10 without spin, by our plane-wave PAW DFT code. That relaxed the cell's atoms again at its volume, to 0.003 eV/Å, and found its force constants by perturbation theory, at 500 eV and Γ. They were interpolated to 4×4×4 wavevectors, with the long-ranged forces of the Born charges. A mode's diffusivity sums its couplings to the others by the heat flux, and we gave that sum's delta function a Gaussian's standard deviation of 1.5 meV, which is four spacings of the lower half of the modes. The modes have Bose–Einstein statistics, and the structure is frozen at every temperature. Anharmonicity, the long free paths of sound waves, any electrons' heat and a film's interfaces are left out.", "known_error": "It usually reads low, and it failed its check on films. For about 55 bulk oxide glasses at room temperature, it gave a median 0.8 of the measured value, and 0.65 to 1.1 for eight in ten. About a quarter of those were measured as diffusivities, which we multiplied by our own heat capacities. For 19 oxide and nitride films the median was 0.8 too, but that range was 0.5 to 1.6, and it predicted the changes between one laboratory's films no better than assuming none. In–Zn and In–Ga–Zn oxides read 0.45 to 0.75, and no oxide of Hf or Zr could be checked. Other temperatures are nearly unchecked, and the cold values can be much lower still, as Si₃N₄'s was at 100 K.", "at_300_k_w_per_m_k": 1.01, "along_x_y_and_z_at_300_k_w_per_m_k": [0.972, 0.954, 1.11], "by_temperature_w_per_m_k": {"100 K": 0.502, "150 K": 0.698, "200 K": 0.836, "250 K": 0.936, "300 K": 1.01, "400 K": 1.11, "500 K": 1.18, "600 K": 1.22}}, "dielectric_response": {"method": "Perturbation theory in r²SCAN+rVV10 by our DFT code, on a shifted 2×2×2 mesh, with the ions' part from the harmonic modes at Γ. One soft mode can dominate that part in a cell.", "known_error": "These weren't themselves checked against measurements. In 356 oxide cells both constants were a median 2% above those of a method in VASP, whose static constant erred by about 25% against measured oxides. That one was 1.6 to 1.8 times too high for five of nine films with much La or Zr, and only 0.4 to 0.6 of the four highest measured constants, those of Nb₂O₅, SrTa₂O₆, LaLuO₃ and a bismuth borate.", "electronic_dielectric_constant": 2.2, "static_dielectric_constant": 3.87, "mean_born_charges_e": {"N": -1.83, "O": -1.63, "Si": 3.19}}, "run_times": ["r²SCAN+rVV10 relaxation, perturbation theory with a field and Allen–Feldman sums in our DFT code (100 atoms): 474 s on 16 vCPUs (AMD EPYC)."]}